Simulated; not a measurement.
{"series": "H at the O vacancy of amorphous InGaZn₄O₇ in a stack of amorphous Al₂O₃ on amorphous InGaZn₄O₇, by its depth at interface 1, amorphous InGaZn₄O₇ under amorphous Al₂O₃", "what_changes": "its depth, and with it the local bonds and strain, which differ from site to site", "about": "These values are gathered from the members' own records, and the series may have further members that aren't given here. A pair of members is compared in the methods that have both. The methods disagree on it if two put it in opposite orders, each by more than any stated margin, and it's otherwise too close to tell if one is within that margin. Signs are counted likewise. A percentage is null where the mean size is within the margin. Agreement between methods doesn't show that they're right.", "quantities": [{"quantity": "the binding energy against the free atoms or radicals, in eV, with the Fermi level at mid-gap in amorphous InGaZn₄O₇", "methods_and_checks": ["Plane-wave PAW DFT, with waves that fade out about a cutoff of 510 eV and end at 561, the one k-point (¼, ¼, ¼) and 0.01 eV of Gaussian smearing. The meta-GGA r²SCAN and the screened hybrid HSE06 each relaxed all the atoms, at a fixed lattice. The learned potential PET-MAD proposed the forms. Each defect is in its lowest held charge, and a group such as OH is whole unless a note says otherwise. A layer's band edges are calculated apart, in the same functional on a k-mesh, and lined up by the potential at its inner atoms. They are the bulk material's, and lack a thin layer's confinement, though a monolayer's are those of the lone sheet. A crystal's have r²SCAN's shift from spin–orbit coupling, which nothing else has, and a glass's lie in the tails of its bands. Against 10 measured activation energies of H₂'s reaction with dangling bonds and of the H's loss, with zero-point terms, HSE06 was 0.35 eV off on average (16% of their size). That missed our marks, but beat predicting no change between like cases. The others' mean misses were: HISS 0.36 eV (17%), r²SCAN 0.39 eV (18%). At the Si and Ge of a channel, its barriers counted from H₂ in the gas were on average 0.33 eV too low (21%), and its energies to free an H atom 0.48 eV too high (18%). Some of the measured barriers count from H₂ dissolved in the oxide, which could move that first error by 0.1 eV (6%) either way. Those are all in Si, SiGe, SiC or SiO₂, and no other material's, passivant's or step's energy was checked. r²SCAN's anharmonic X–H stretches were on average 2.6% from 12 measured ones, some of them on free surfaces. That failed our check, as it did no better between like cases than predicting no change. Against 10 measured levels of dangling bonds at Si and SiC under SiO₂, HSE06 was 0.58 eV off on average (28% of the gap). That failed our check, as it did no better between like cases than predicting no change. On Si its +1/0 levels were on average 0.31 eV too low (28%), and its 0/−1 levels 0.13 eV too high (12%). Against 46 measured levels of main-group defects in bulk crystals, placed in the middle of such stacks' channels, HSE06 gave a value for 43, and was 0.13 eV off on average (7% of the gap). That missed our marks, but beat predicting no change between like cases. Against 24 measured levels of transition metals placed likewise, HSE06 was 0.18 eV off on average (13% of the gap). That passed our check. Against 9 measured levels in insulators, which are less surely assigned, HSE06 gave a value for 7, and was 0.54 eV off on average (8% of the insulator's calculated gap), mostly too low. That missed our marks, but beat predicting no change between like cases. Against 36 measured valence offsets at insulators, HSE06 was 0.73 eV off on average (36% of their size), mostly too low. That missed our marks, but beat predicting no change between like cases. HSE06's isotropic hyperfine couplings were a median of 22% from 9 measured ones. That missed our marks, but beat predicting no change between like cases."], "members": [{"member": "at a depth of -0.2 Å (O215, which was bonded to two Zn, one Al and one Ga)", "note": "At mid-gap HSE06 has the charge +2 when bare, and +3 with the passivant. In HSE06's charge +3 the passivant has left the vacancy's neighbours, and bonds only to O228. The vacancy has itself moved or spread, so that charge's energies and levels include a rearrangement. In HSE06's charge +2 the passivant has left the vacancy's neighbours, and bonds only to O118. That charge's energies and levels are those of the open vacancy with the passivant beside it. This site's other passivants may count from the higher form, so their energies needn't compare with these. Bare: In HSE06's charge +2 the form given has rebonded, so that the defect left the site at which it was made, or spread into the glass. A level to a charge that stayed includes that rearrangement, which needn't be undone when the carrier returns. Bare: In r²SCAN charge +1 lies 0.44 eV lower, by its relaxation alone, once the defect has moved to a site nearby, which isn't counted here. With the passivant: In HSE06 these atoms have left their sites in the clean stack, by up to 2.0 Å: in charge +3, O118. The energies and levels of such a charge include that rearrangement. With the passivant: In charge +2 the atoms ended in different forms in HSE06 and r²SCAN, so part of their difference is one of structure. With the passivant: In HSE06's charge +3 the stack has rebonded well beyond the defect, and an atom over 5 Å away has moved by over 1 Å. Its energy and levels include that rearrangement.", "HSE06": 3.63, "HISS": 3.74, "r²SCAN": 3.31}, {"member": "at a depth of 1.0 Å (O248, which was bonded to two Ga, one Al and one Zn)", "note": "At mid-gap HSE06 has the charge +2 when bare, and +3 with the passivant. In HSE06's charge +3 the passivant has left the vacancy's neighbours, and bonds only to O222. That charge's energies and levels are those of the open vacancy with the passivant beside it. Bare: In charge 0 the atoms ended in different forms in HSE06 and r²SCAN, so part of their difference is one of structure. With the passivant: In HSE06's charge +3 the stack has rebonded well beyond the defect, and an atom over 5 Å away has moved by over 1 Å. Its energy and levels include that rearrangement."}, {"member": "at a depth of 2.2 Å (O123, which was bonded to four Zn)", "note": "At mid-gap HSE06 has the charge +2 when bare, and +3 with the passivant. In HSE06's charge +3 the passivant has left the vacancy's neighbours, and bonds only to O245. That charge's energies and levels are those of the open vacancy with the passivant beside it. In HSE06's charge +2 the passivant has left the vacancy's neighbours, and bonds only to O112. That charge's energies and levels are those of the open vacancy with the passivant beside it. In HSE06's charge +1 the passivant has left the vacancy's neighbours, and bonds only to O112. That charge's energies and levels are those of the open vacancy with the passivant beside it. With the passivant: In HSE06 these atoms have left their sites in the clean stack, by up to 2.0 Å: in charge +3, Zn61. The energies and levels of such a charge include that rearrangement. With the passivant: In charge +1 the atoms ended in different forms in HSE06 and r²SCAN, so part of their difference is one of structure.", "HSE06": 3.43, "HISS": 3.5, "r²SCAN": 3.19}, {"member": "at a depth of 6.4 Å (O90, which was bonded to two Zn, one Ga and one In)", "note": "At mid-gap HSE06 has the charge +2 when bare, and +3 with the passivant. In HSE06's charge +3 the passivant has left the vacancy's neighbours, and bonds only to O88. The stack's own O88 lies within 1.2 Å of the vacant site, so that charge's energies and levels aren't those of an open vacancy. In HSE06's charge +2 the passivant has left the vacancy's neighbours, and bonds only to O88. That charge's energies and levels are those of the open vacancy with the passivant beside it. In HSE06's charge +1 the passivant has left the vacancy's neighbours, and bonds only to O88. That charge's energies and levels are those of the open vacancy with the passivant beside it. Bare: In charge +2 and +1 the atoms ended in different forms in HSE06 and r²SCAN, so part of their difference is one of structure. With the passivant: In HSE06 these atoms have left their sites in the clean stack, by up to 2.2 Å: in charge +3, +2 and +1, O88. The energies and levels of such a charge include that rearrangement."}]}, {"quantity": "the energy that passivation takes up, in eV, with atoms exchanged with their elements and the Fermi level at mid-gap in amorphous InGaZn₄O₇"}, {"quantity": "the level +3/+2 with the passivant, in eV over the valence edge of amorphous InGaZn₄O₇", "methods_and_checks": ["Plane-wave PAW DFT, with waves that fade out about a cutoff of 510 eV and end at 561, the one k-point (¼, ¼, ¼) and 0.01 eV of Gaussian smearing. The meta-GGA r²SCAN and the screened hybrid HSE06 each relaxed all the atoms, at a fixed lattice. The learned potential PET-MAD proposed the forms. Each defect is in its lowest held charge, and a group such as OH is whole unless a note says otherwise. A layer's band edges are calculated apart, in the same functional on a k-mesh, and lined up by the potential at its inner atoms. They are the bulk material's, and lack a thin layer's confinement, though a monolayer's are those of the lone sheet. A crystal's have r²SCAN's shift from spin–orbit coupling, which nothing else has, and a glass's lie in the tails of its bands. Against 10 measured activation energies of H₂'s reaction with dangling bonds and of the H's loss, with zero-point terms, HSE06 was 0.35 eV off on average (16% of their size). That missed our marks, but beat predicting no change between like cases. The others' mean misses were: HISS 0.36 eV (17%), r²SCAN 0.39 eV (18%). At the Si and Ge of a channel, its barriers counted from H₂ in the gas were on average 0.33 eV too low (21%), and its energies to free an H atom 0.48 eV too high (18%). Some of the measured barriers count from H₂ dissolved in the oxide, which could move that first error by 0.1 eV (6%) either way. Those are all in Si, SiGe, SiC or SiO₂, and no other material's, passivant's or step's energy was checked. r²SCAN's anharmonic X–H stretches were on average 2.6% from 12 measured ones, some of them on free surfaces. That failed our check, as it did no better between like cases than predicting no change. Against 10 measured levels of dangling bonds at Si and SiC under SiO₂, HSE06 was 0.58 eV off on average (28% of the gap). That failed our check, as it did no better between like cases than predicting no change. On Si its +1/0 levels were on average 0.31 eV too low (28%), and its 0/−1 levels 0.13 eV too high (12%). Against 46 measured levels of main-group defects in bulk crystals, placed in the middle of such stacks' channels, HSE06 gave a value for 43, and was 0.13 eV off on average (7% of the gap). That missed our marks, but beat predicting no change between like cases. Against 24 measured levels of transition metals placed likewise, HSE06 was 0.18 eV off on average (13% of the gap). That passed our check. Against 9 measured levels in insulators, which are less surely assigned, HSE06 gave a value for 7, and was 0.54 eV off on average (8% of the insulator's calculated gap), mostly too low. That missed our marks, but beat predicting no change between like cases. Against 36 measured valence offsets at insulators, HSE06 was 0.73 eV off on average (36% of their size), mostly too low. That missed our marks, but beat predicting no change between like cases. HSE06's isotropic hyperfine couplings were a median of 22% from 9 measured ones. That missed our marks, but beat predicting no change between like cases."], "members": [{"member": "at a depth of -0.2 Å (O215, which was bonded to two Zn, one Al and one Ga)", "note": "In HSE06 these two charges are never the lowest together. In HSE06's charge +3 the passivant has left the vacancy's neighbours, and bonds only to O228. The vacancy has itself moved or spread, so that charge's energies and levels include a rearrangement. In HSE06's charge +2 the passivant has left the vacancy's neighbours, and bonds only to O118. That charge's energies and levels are those of the open vacancy with the passivant beside it. This site's other passivants may count from the higher form, so their energies needn't compare with these. Bare: In HSE06's charge +2 the form given has rebonded, so that the defect left the site at which it was made, or spread into the glass. A level to a charge that stayed includes that rearrangement, which needn't be undone when the carrier returns. Bare: In r²SCAN charge +1 lies 0.44 eV lower, by its relaxation alone, once the defect has moved to a site nearby, which isn't counted here. With the passivant: In HSE06 these atoms have left their sites in the clean stack, by up to 2.0 Å: in charge +3, O118. The energies and levels of such a charge include that rearrangement. With the passivant: In charge +2 the atoms ended in different forms in HSE06 and r²SCAN, so part of their difference is one of structure. With the passivant: In HSE06's charge +3 the stack has rebonded well beyond the defect, and an atom over 5 Å away has moved by over 1 Å. Its energy and levels include that rearrangement.", "HSE06": 3.51, "HISS": 4.18, "TASK": 2.92, "r²SCAN": 2.51}, {"member": "at a depth of 2.2 Å (O123, which was bonded to four Zn)", "note": "In HSE06 these two charges are never the lowest together. In HSE06's charge +3 the passivant has left the vacancy's neighbours, and bonds only to O245. That charge's energies and levels are those of the open vacancy with the passivant beside it. In HSE06's charge +2 the passivant has left the vacancy's neighbours, and bonds only to O112. That charge's energies and levels are those of the open vacancy with the passivant beside it. In HSE06's charge +1 the passivant has left the vacancy's neighbours, and bonds only to O112. That charge's energies and levels are those of the open vacancy with the passivant beside it. With the passivant: In HSE06 these atoms have left their sites in the clean stack, by up to 2.0 Å: in charge +3, Zn61. The energies and levels of such a charge include that rearrangement. With the passivant: In charge +1 the atoms ended in different forms in HSE06 and r²SCAN, so part of their difference is one of structure.", "HSE06": 2.09, "HISS": 2.77, "TASK": 1.14}, {"member": "at a depth of 6.4 Å (O90, which was bonded to two Zn, one Ga and one In)", "note": "In HSE06 these two charges are never the lowest together. In HSE06's charge +3 the passivant has left the vacancy's neighbours, and bonds only to O88. The stack's own O88 lies within 1.2 Å of the vacant site, so that charge's energies and levels aren't those of an open vacancy. In HSE06's charge +2 the passivant has left the vacancy's neighbours, and bonds only to O88. That charge's energies and levels are those of the open vacancy with the passivant beside it. In HSE06's charge +1 the passivant has left the vacancy's neighbours, and bonds only to O88. That charge's energies and levels are those of the open vacancy with the passivant beside it. Bare: In charge +2 and +1 the atoms ended in different forms in HSE06 and r²SCAN, so part of their difference is one of structure. With the passivant: In HSE06 these atoms have left their sites in the clean stack, by up to 2.2 Å: in charge +3, +2 and +1, O88. The energies and levels of such a charge include that rearrangement."}]}, {"quantity": "the level +3/+1 with the passivant, in eV over the valence edge of amorphous InGaZn₄O₇", "methods_and_checks": ["Plane-wave PAW DFT, with waves that fade out about a cutoff of 510 eV and end at 561, the one k-point (¼, ¼, ¼) and 0.01 eV of Gaussian smearing. The meta-GGA r²SCAN and the screened hybrid HSE06 each relaxed all the atoms, at a fixed lattice. The learned potential PET-MAD proposed the forms. Each defect is in its lowest held charge, and a group such as OH is whole unless a note says otherwise. A layer's band edges are calculated apart, in the same functional on a k-mesh, and lined up by the potential at its inner atoms. They are the bulk material's, and lack a thin layer's confinement, though a monolayer's are those of the lone sheet. A crystal's have r²SCAN's shift from spin–orbit coupling, which nothing else has, and a glass's lie in the tails of its bands. Against 10 measured activation energies of H₂'s reaction with dangling bonds and of the H's loss, with zero-point terms, HSE06 was 0.35 eV off on average (16% of their size). That missed our marks, but beat predicting no change between like cases. The others' mean misses were: HISS 0.36 eV (17%), r²SCAN 0.39 eV (18%). At the Si and Ge of a channel, its barriers counted from H₂ in the gas were on average 0.33 eV too low (21%), and its energies to free an H atom 0.48 eV too high (18%). Some of the measured barriers count from H₂ dissolved in the oxide, which could move that first error by 0.1 eV (6%) either way. Those are all in Si, SiGe, SiC or SiO₂, and no other material's, passivant's or step's energy was checked. r²SCAN's anharmonic X–H stretches were on average 2.6% from 12 measured ones, some of them on free surfaces. That failed our check, as it did no better between like cases than predicting no change. Against 10 measured levels of dangling bonds at Si and SiC under SiO₂, HSE06 was 0.58 eV off on average (28% of the gap). That failed our check, as it did no better between like cases than predicting no change. On Si its +1/0 levels were on average 0.31 eV too low (28%), and its 0/−1 levels 0.13 eV too high (12%). Against 46 measured levels of main-group defects in bulk crystals, placed in the middle of such stacks' channels, HSE06 gave a value for 43, and was 0.13 eV off on average (7% of the gap). That missed our marks, but beat predicting no change between like cases. Against 24 measured levels of transition metals placed likewise, HSE06 was 0.18 eV off on average (13% of the gap). That passed our check. Against 9 measured levels in insulators, which are less surely assigned, HSE06 gave a value for 7, and was 0.54 eV off on average (8% of the insulator's calculated gap), mostly too low. That missed our marks, but beat predicting no change between like cases. Against 36 measured valence offsets at insulators, HSE06 was 0.73 eV off on average (36% of their size), mostly too low. That missed our marks, but beat predicting no change between like cases. HSE06's isotropic hyperfine couplings were a median of 22% from 9 measured ones. That missed our marks, but beat predicting no change between like cases."], "members": [{"member": "at a depth of -0.2 Å (O215, which was bonded to two Zn, one Al and one Ga)", "note": "In HSE06's charge +3 the passivant has left the vacancy's neighbours, and bonds only to O228. The vacancy has itself moved or spread, so that charge's energies and levels include a rearrangement. In HSE06's charge +2 the passivant has left the vacancy's neighbours, and bonds only to O118. That charge's energies and levels are those of the open vacancy with the passivant beside it. This site's other passivants may count from the higher form, so their energies needn't compare with these. Bare: In HSE06's charge +2 the form given has rebonded, so that the defect left the site at which it was made, or spread into the glass. A level to a charge that stayed includes that rearrangement, which needn't be undone when the carrier returns. Bare: In r²SCAN charge +1 lies 0.44 eV lower, by its relaxation alone, once the defect has moved to a site nearby, which isn't counted here. With the passivant: In HSE06 these atoms have left their sites in the clean stack, by up to 2.0 Å: in charge +3, O118. The energies and levels of such a charge include that rearrangement. With the passivant: In charge +2 the atoms ended in different forms in HSE06 and r²SCAN, so part of their difference is one of structure. With the passivant: In HSE06's charge +3 the stack has rebonded well beyond the defect, and an atom over 5 Å away has moved by over 1 Å. Its energy and levels include that rearrangement.", "HSE06": 2.34, "HISS": 2.83, "TASK": 1.62, "r²SCAN": 1.4}, {"member": "at a depth of 1.0 Å (O248, which was bonded to two Ga, one Al and one Zn)", "note": "In HSE06's charge +3 the passivant has left the vacancy's neighbours, and bonds only to O222. That charge's energies and levels are those of the open vacancy with the passivant beside it. Bare: In charge 0 the atoms ended in different forms in HSE06 and r²SCAN, so part of their difference is one of structure. With the passivant: In HSE06's charge +3 the stack has rebonded well beyond the defect, and an atom over 5 Å away has moved by over 1 Å. Its energy and levels include that rearrangement."}, {"member": "at a depth of 2.2 Å (O123, which was bonded to four Zn)", "note": "In HSE06's charge +3 the passivant has left the vacancy's neighbours, and bonds only to O245. That charge's energies and levels are those of the open vacancy with the passivant beside it. In HSE06's charge +2 the passivant has left the vacancy's neighbours, and bonds only to O112. That charge's energies and levels are those of the open vacancy with the passivant beside it. In HSE06's charge +1 the passivant has left the vacancy's neighbours, and bonds only to O112. That charge's energies and levels are those of the open vacancy with the passivant beside it. With the passivant: In HSE06 these atoms have left their sites in the clean stack, by up to 2.0 Å: in charge +3, Zn61. The energies and levels of such a charge include that rearrangement. With the passivant: In charge +1 the atoms ended in different forms in HSE06 and r²SCAN, so part of their difference is one of structure.", "HSE06": 1.77, "HISS": 2.41, "TASK": 0.77, "r²SCAN": 0.84}, {"member": "at a depth of 6.4 Å (O90, which was bonded to two Zn, one Ga and one In)", "note": "In HSE06's charge +3 the passivant has left the vacancy's neighbours, and bonds only to O88. The stack's own O88 lies within 1.2 Å of the vacant site, so that charge's energies and levels aren't those of an open vacancy. In HSE06's charge +2 the passivant has left the vacancy's neighbours, and bonds only to O88. That charge's energies and levels are those of the open vacancy with the passivant beside it. In HSE06's charge +1 the passivant has left the vacancy's neighbours, and bonds only to O88. That charge's energies and levels are those of the open vacancy with the passivant beside it. Bare: In charge +2 and +1 the atoms ended in different forms in HSE06 and r²SCAN, so part of their difference is one of structure. With the passivant: In HSE06 these atoms have left their sites in the clean stack, by up to 2.2 Å: in charge +3, +2 and +1, O88. The energies and levels of such a charge include that rearrangement."}]}, {"quantity": "the level +2/+1 with the passivant, in eV over the valence edge of amorphous InGaZn₄O₇", "methods_and_checks": ["Plane-wave PAW DFT, with waves that fade out about a cutoff of 510 eV and end at 561, the one k-point (¼, ¼, ¼) and 0.01 eV of Gaussian smearing. The meta-GGA r²SCAN and the screened hybrid HSE06 each relaxed all the atoms, at a fixed lattice. The learned potential PET-MAD proposed the forms. Each defect is in its lowest held charge, and a group such as OH is whole unless a note says otherwise. A layer's band edges are calculated apart, in the same functional on a k-mesh, and lined up by the potential at its inner atoms. They are the bulk material's, and lack a thin layer's confinement, though a monolayer's are those of the lone sheet. A crystal's have r²SCAN's shift from spin–orbit coupling, which nothing else has, and a glass's lie in the tails of its bands. Against 10 measured activation energies of H₂'s reaction with dangling bonds and of the H's loss, with zero-point terms, HSE06 was 0.35 eV off on average (16% of their size). That missed our marks, but beat predicting no change between like cases. The others' mean misses were: HISS 0.36 eV (17%), r²SCAN 0.39 eV (18%). At the Si and Ge of a channel, its barriers counted from H₂ in the gas were on average 0.33 eV too low (21%), and its energies to free an H atom 0.48 eV too high (18%). Some of the measured barriers count from H₂ dissolved in the oxide, which could move that first error by 0.1 eV (6%) either way. Those are all in Si, SiGe, SiC or SiO₂, and no other material's, passivant's or step's energy was checked. r²SCAN's anharmonic X–H stretches were on average 2.6% from 12 measured ones, some of them on free surfaces. That failed our check, as it did no better between like cases than predicting no change. Against 10 measured levels of dangling bonds at Si and SiC under SiO₂, HSE06 was 0.58 eV off on average (28% of the gap). That failed our check, as it did no better between like cases than predicting no change. On Si its +1/0 levels were on average 0.31 eV too low (28%), and its 0/−1 levels 0.13 eV too high (12%). Against 46 measured levels of main-group defects in bulk crystals, placed in the middle of such stacks' channels, HSE06 gave a value for 43, and was 0.13 eV off on average (7% of the gap). That missed our marks, but beat predicting no change between like cases. Against 24 measured levels of transition metals placed likewise, HSE06 was 0.18 eV off on average (13% of the gap). That passed our check. Against 9 measured levels in insulators, which are less surely assigned, HSE06 gave a value for 7, and was 0.54 eV off on average (8% of the insulator's calculated gap), mostly too low. That missed our marks, but beat predicting no change between like cases. Against 36 measured valence offsets at insulators, HSE06 was 0.73 eV off on average (36% of their size), mostly too low. That missed our marks, but beat predicting no change between like cases. HSE06's isotropic hyperfine couplings were a median of 22% from 9 measured ones. That missed our marks, but beat predicting no change between like cases."], "members": [{"member": "at a depth of -0.2 Å (O215, which was bonded to two Zn, one Al and one Ga)", "note": "In HSE06 these two charges are never the lowest together. In HSE06's charge +3 the passivant has left the vacancy's neighbours, and bonds only to O228. The vacancy has itself moved or spread, so that charge's energies and levels include a rearrangement. In HSE06's charge +2 the passivant has left the vacancy's neighbours, and bonds only to O118. That charge's energies and levels are those of the open vacancy with the passivant beside it. This site's other passivants may count from the higher form, so their energies needn't compare with these. Bare: In HSE06's charge +2 the form given has rebonded, so that the defect left the site at which it was made, or spread into the glass. A level to a charge that stayed includes that rearrangement, which needn't be undone when the carrier returns. Bare: In r²SCAN charge +1 lies 0.44 eV lower, by its relaxation alone, once the defect has moved to a site nearby, which isn't counted here. With the passivant: In HSE06 these atoms have left their sites in the clean stack, by up to 2.0 Å: in charge +3, O118. The energies and levels of such a charge include that rearrangement. With the passivant: In charge +2 the atoms ended in different forms in HSE06 and r²SCAN, so part of their difference is one of structure. With the passivant: In HSE06's charge +3 the stack has rebonded well beyond the defect, and an atom over 5 Å away has moved by over 1 Å. Its energy and levels include that rearrangement.", "HSE06": 1.18, "HISS": 1.47, "TASK": 0.32, "r²SCAN": 0.28}, {"member": "at a depth of 2.2 Å (O123, which was bonded to four Zn)", "note": "In HSE06 these two charges are never the lowest together. In HSE06's charge +3 the passivant has left the vacancy's neighbours, and bonds only to O245. That charge's energies and levels are those of the open vacancy with the passivant beside it. In HSE06's charge +2 the passivant has left the vacancy's neighbours, and bonds only to O112. That charge's energies and levels are those of the open vacancy with the passivant beside it. In HSE06's charge +1 the passivant has left the vacancy's neighbours, and bonds only to O112. That charge's energies and levels are those of the open vacancy with the passivant beside it. With the passivant: In HSE06 these atoms have left their sites in the clean stack, by up to 2.0 Å: in charge +3, Zn61. The energies and levels of such a charge include that rearrangement. With the passivant: In charge +1 the atoms ended in different forms in HSE06 and r²SCAN, so part of their difference is one of structure.", "HSE06": 1.45, "HISS": 2.05, "TASK": 0.41}, {"member": "at a depth of 6.4 Å (O90, which was bonded to two Zn, one Ga and one In)", "note": "In HSE06 these two charges are never the lowest together. In HSE06's charge +3 the passivant has left the vacancy's neighbours, and bonds only to O88. The stack's own O88 lies within 1.2 Å of the vacant site, so that charge's energies and levels aren't those of an open vacancy. In HSE06's charge +2 the passivant has left the vacancy's neighbours, and bonds only to O88. That charge's energies and levels are those of the open vacancy with the passivant beside it. In HSE06's charge +1 the passivant has left the vacancy's neighbours, and bonds only to O88. That charge's energies and levels are those of the open vacancy with the passivant beside it. Bare: In charge +2 and +1 the atoms ended in different forms in HSE06 and r²SCAN, so part of their difference is one of structure. With the passivant: In HSE06 these atoms have left their sites in the clean stack, by up to 2.2 Å: in charge +3, +2 and +1, O88. The energies and levels of such a charge include that rearrangement.", "HSE06": 1.64, "HISS": 2.1, "TASK": 0.9}]}]}